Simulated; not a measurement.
{"formula": "RbCuZrS3", "space_group": "Cmcm", "property": "relaxed structure and ground state", "method": {"name": "r²SCAN+D3", "program": "dft", "in_general": "The crystal is relaxed with density functional theory in a plane-wave PAW code, using r²SCAN+D3, with spin. That is r²SCAN, a meta-GGA functional, with the D3(BJ) correction for dispersion forces. DFT starts from a learned potential's guess (PET-MAD or PET-OMat) where that lies near the starting structure, and from the starting structure too where the guess goes far. A few collinear magnetic orders are tried wherever a moment survives, and the relaxation keeps the starting symmetry unless such an order lowers it. All this is at 0 K, for perfectly ordered crystals, without zero-point energy, spin–orbit coupling or a Hubbard U. D3 adds an attraction between pairs of atoms, whose strength goes by their elements and their numbers of neighbours. It is used with Becke–Johnson damping and without its three-body term. D4 has one, but its pair terms differ too, since they depend on charges and have other fitted numbers. In the binding between layers, chains or molecules, that difference outweighed the triples in about half of 38 crystals that we compared. For some elements the pairs' strength can change abruptly with the number of neighbours, which put steps of up to 75 meV per atom in the energies of their measured crystals as we scaled the cells. Such steps turned up with Cr, Mn, Fe, Co, Ni, Ge, Mo, Tc, Ru, Pd, In, Sn, W, Re, Tl and Pb, though seldom with some of them."}, "values": {"volume_Å3_per_atom": 22.13, "density_g_per_cm3": 4.21, "formation_energy_eV_per_atom": -1.503, "band_gap_eV": 0.84, "least_direct_gap_eV": 0.84, "magnetic_order": "none"}, "structure": {"cell": {"a": 3.744, "b": 14.507, "c": 9.78}, "sites": [["Rb", "4c", 0, 0.2572, 0.25], ["Cu", "4c", 0, 0.5357, 0.25], ["Zr", "4a", 0, 0, 0], ["S", "4c", 0, 0.9411, 0.25], ["S", "8f", 0, 0.3818, 0.5523]], "relaxed_in": "r²SCAN+D3", "starting_structure": "a calculated one from the Alexandria database", "before_relaxation": {"space_group": "Cmcm", "cell": {"a": 3.785, "b": 14.941, "c": 9.861}, "sites": [["Rb", "4c", 0, 0.2562, 0.25], ["Cu", "4c", 0, 0.5328, 0.25], ["Zr", "4a", 0, 0, 0], ["S", "4c", 0, 0.94, 0.25], ["S", "8f", 0, 0.385, 0.5535]]}}, "notes_on_the_results": {"notes": ["Relaxed RbCuZrS₃: space group Cmcm, 12 atoms in the primitive cell, 22.13 Å³ per atom, 4.21 g/cm³", "Neighbours: Rb has 8 S (2 at 3.26, 4 at 3.36 and 2 at 3.47 Å). Cu has 4 S (2 at 2.27 and 2 at 2.32 Å) and 4 Zr at 3.12 Å [CuS₄ tetrahedron, angles 108 to 116°]. Zr has 6 S at 2.59 Å and 4 Cu at 3.12 Å [ZrS₆ octahedron]. S1 has 2 Cu at 2.32 Å (108° apart), 2 Zr at 2.59 Å and 2 Rb at 3.26 Å. S2 has 1 Cu at 2.27 Å, 2 Zr at 2.59 Å and 3 Rb (2 at 3.36 and 1 at 3.47 Å). The shortest Rb–Cu distance is 3.72 Å, Rb–Rb 3.74 Å, Cu–Cu 3.74 Å and Zr–Zr 3.74 Å.", "Formation energy: −1.503 eV per atom, from bcc Rb (space group Im-3m), fcc Cu (space group Fm-3m), ω-Zr (space group P6/mmm; r²SCAN+D3 puts this form 16 meV per atom lower than hcp Zr) and orthorhombic S₈ (space group Fddd).", "Magnetism: no moments survive from a start with parallel spins.", "Band gap (r²SCAN+D3): 0.84 eV, direct, at Γ."]}, "run_times": {"this_calculation": ["The learned potential PET-MAD, first guess at the structure, which DFT may not use (12 atoms): 14 s on 4 vCPUs (Intel Xeon).", "r²SCAN+D3 single point, 3 runs (12 atoms): from 8 s (144 k-points) to 10 s (48 k-points, spin-polarised) on 4 vCPUs (AMD EPYC), summing to 27 s.", "r²SCAN+D3 relaxation (12 atoms, 80 k-points, 6 steps): 8 s on 16 vCPUs (AMD EPYC).", "r²SCAN+D3 single point with band energies (12 atoms, 120 k-points, bands at 118 k-points): 7 s on 16 vCPUs (AMD EPYC).", "r²SCAN+D3 single point with band energies (12 atoms, 120 k-points, bands at 4 k-points): 8 s on 4 vCPUs (AMD EPYC).", "s-dftd3, D3 dispersion energies at several volumes (12 atoms): 1 s on 4 vCPUs (AMD EPYC).", "Together these used 7.3 vCPU-minutes."]}}